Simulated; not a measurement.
{"formula": "NaAgCl4", "space_group": "P2_1/c", "property": "spin–orbit splittings at the band edges", "method": {"name": "r²SCAN with spin–orbit coupling", "program": "dft", "known_error": "In our tests on 11 semiconductors with no atom heavier than tellurium, r²SCAN's split-off energies were typically 5% under the measured ones (in Carrier and Wei, arXiv:cond-mat/0403409), while its gaps are usually too narrow, and its spin splittings have had only one test against measurement (Sakano et al., arXiv:1205.3005)."}, "notes": ["The bands, and so the gap, were made self-consistent with spin–orbit coupling, with no atom moved.", "The crystal has an inversion, which with time reversal keeps every level twofold, so no band's spins are split.", "Coordinates of k are in the reciprocal axes of the conventional cell."], "caution": "The crystal's structure or ground state is in some doubt; see the notes after the results.", "structure": {"cell": {"a": 6.614, "b": 4.043, "c": 12.846, "beta": 122.64}, "sites": [["Na", "2a", 0, 0, 0], ["Ag", "2d", 0.5, 0, 0.5], ["Cl", "4e", 0.0837, 0.002, 0.381], ["Cl", "4e", 0.4925, 0.6461, 0.6412]], "relaxed_in": "r²SCAN+rVV10", "starting_structure": "a calculated one from the Alexandria database"}, "values": {"r²SCAN_gap_without_the_coupling_eV": 1.01, "r²SCAN_gap_with_the_coupling_eV": 1.01, "valence_top_at": "zone-boundary point k = (0.5, 0, −1)", "conduction_bottom_at": "zone-boundary point k = (0.5, 0, −1)", "valence_spin_splitting_meV": 0, "valence_spin_splitting_coefficient_α_eV_Å": 0, "conduction_spin_splitting_meV": 0, "conduction_spin_splitting_coefficient_α_eV_Å": 0}, "ground_state": {"method": "r²SCAN+rVV10", "program": "dft", "energy_above_hull_meV_per_atom": 17, "magnetic_order": "none"}, "notes_on_the_results": {"notes": ["Without the coupling, neither edge is a threefold level that lies clear of the other bands, so no split-off energy is given.", "The remaining notes are on the crystal's structure and ground state.", "At its size, the gap in r²SCAN+rVV10 is typically 20 to 40% too narrow, by our tests, and can be under half the real one."]}, "run_times": {"this_property": ["r²SCAN single point, 2 runs (12 atoms): 7 s (36 k-points) and 10 s (144 k-points) on 4 vCPUs.", "r²SCAN single point with band energies, 3 runs (12 atoms, 36 k-points): from 8 s (bands at 9 k-points) to 17 s (bands at 16 k-points) on 4 vCPUs (Intel Xeon), summing to 40 s.", "r²SCAN+SOC single point with band energies (12 atoms, 36 k-points, with a search for the band edges over many further k-points): 9 s on 16 vCPUs (AMD EPYC).", "Together these used 6.2 vCPU-minutes."]}}